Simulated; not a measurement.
{"material": "LaScO₃/LaAl₀.₅In₀.₅O₃ on LaAl₀.₅In₀.₅O₃(001)", "family": "junctions of perovskite oxides", "design": {"substrate": "LaAl0.5In0.5O3", "face": "001", "first": "LaScO3", "second": "LaAl0.5In0.5O3"}, "junction": "LaScO₃/LaAl₀.₅In₀.₅O₃ on LaAl₀.₅In₀.₅O₃(001)", "structure": "perovskite", "substrate": "LaAl₀.₅In₀.₅O₃", "face": "(001)", "method": {"program": "dft", "version": "0.2.0 for most permittivities and relaxations of superlattices", "settings": "PAW at 520 eV. Each layer is relaxed in r²SCAN as a strained bulk crystal. Its band edges are those of a dielectric-dependent hybrid, which is PBE0 with its share of exact exchange set once to the inverse of the layer's electronic permittivity in r²SCAN. r²SCAN adds the shifts from a finer k-mesh and from spin–orbit coupling. The potentials at the atoms of an r²SCAN superlattice line up the two layers, whose middles are held while the interfaces relax, and the barriers are the mean of its two interfaces'."}, "check_against_measurements": {"summary": "The barrier for holes was compared with five measured junctions (Schafranek et al., 2011; Treske et al., 2015; Baniecki et al., 2017; Kim et al., 2019; Hoffmann et al., 2026), which are too few for a verdict. Two of the five are photoemission values that their authors think 0.3 and 0.4 eV too small, and two more junctions were left out since laboratories disagree. Its mean error was 0.58 eV in a value, more than the measured values' mean size of 0.34 eV, and 0.43 eV in a change between two junctions, which beats predicting no change (0.73 eV) only through one of the five. Two barriers calculated as 1.1 eV were measured as 0.16 and 0.30 eV, and one calculated as −0.54 eV as 0.15 eV. HSE06, which hadn't been chosen beforehand, did better on the same five, with 0.37 eV in a value and 0.16 eV in a change. The barrier for electrons did worse than predicting no change, with a mean error of 1.2 eV on six junctions, whose values were derived from valence offsets and gaps, or from tunnelling fits that their authors call underestimates (Kim et al., 2017 and 2019; Cho et al., 2021). Alloys and the gaps are unchecked.", "properties": {"barrier for holes": {"bar": "missed, with too few cases, an error in a change of 0.43 eV, against a bar of 0.35 and 0.73 for predicting no change, and an error in a value of 0.58 eV, against a bar of 0.17", "least_change_taken_as_resolved": "0.75 eV"}}, "failed": {"barrier for electrons": "an error in a change of 0.83 eV, against a bar of 0.13 and 0.27 for predicting no change"}}, "warnings": "An alloy is one small ordered cell, the interfaces are undoped, and the atoms don't vibrate. Whether a layer could be grown, or would relax its strain, separate or take another structure, is untested. Each bulk layer keeps a centre of inversion, so a ferroelectric is calculated unpolarised. The superlattice's free planes can polarise. In five junctions with a titanate, barring their moves in the plane changed the r²SCAN line-up by up to 0.05 eV. Relaxed in the DFT code's r²SCAN, eleven alloys' lattice constants lay from 0.1% below to 0.8% above the interpolated ones, so an alloy's strains can be out by that much. Two B cations in equal amounts are in rock-salt order, whose gap may be far from a random alloy's. The layers share an AO plane at one interface and a BO₂ plane at the other, and the barriers are the mean of the two. Those planes leave no charge even where the cations' valences differ, so any electron gas is left out.", "definitions": "The barrier for electrons is the second layer's conduction edge less the first's, and that for holes is the first's valence edge less the second's. Of the four methods, the last is the result, and the only one that the check against measurements speaks of. The substrate only sets the lattice in the plane. Strain is positive under tension, against a lattice that in an alloy is interpolated linearly between calculated ones.", "barriers_from_the_first_layer_into_the_second_eV": {"r²SCAN": {"electrons": 0.316, "holes": -0.027}, "HSE06": {"electrons": -0.09, "holes": 0.013}, "dielectric-dependent hybrid": {"electrons": -0.026, "holes": 0.089}, "that hybrid with spin–orbit coupling": {"electrons": -0.028, "holes": 0.09}}, "calculated_alignment": "between straddling and staggered, as one barrier is under 0.1 eV", "layers": [{"material": "LaScO₃", "is_an_ordered_model_of_an_alloy": false, "strains_along_the_cell_vectors_in_the_plane_percent": [-2.3, -2.3], "principal_strains_in_the_plane_percent": [-2.3, -2.3], "strain_along_the_growth_percent": 1.93, "mean_bonds_A": {"Sc–O": 2.084}, "mean_B_O_B_angles_degrees": {"in the plane": 148.1, "across the plane": 150.8}, "electronic_permittivity_r2scan": 4.65, "share_of_exact_exchange": 0.215, "orbitals_of_the_edges_r2scan": {"valence": {"O 2p": 0.959, "Sc 3p": 0.005, "La 5p": 0.011, "La 5d": 0.019, "La 4f": 0.006}, "conduction": {"O 2p": 0.027, "Sc 3d": 0.633, "La 5d": 0.114, "La 4f": 0.225}}, "gap_eV": {"r²SCAN": 4.492, "HSE06": 5.822, "dielectric-dependent hybrid": 6.209, "that hybrid with spin–orbit coupling": 6.209}, "structure_before_relaxing_A": {"symbols": ["O", "O", "O", "O", "O", "O", "O", "O", "O", "O", "O", "O", "Sc", "Sc", "Sc", "Sc", "La", "La", "La", "La"], "cell": [[5.601, 0.0, 0.0], [0.0, 5.601, 0.0], [0.0, 0.0, 8.221101]], "positions": [[1.260225, 1.540275, -0.205545], [4.060725, 1.260225, 0.205545], [1.540275, 4.340775, -0.205545], [4.340775, 4.060725, 0.205545], [0.280026, 0.0, 2.055275], [2.520474, 2.8005, 2.055275], [1.260225, 1.540275, 4.316096], [4.060725, 1.260225, 3.905006], [1.540275, 4.340775, 4.316096], [4.340775, 4.060725, 3.905006], [-0.280026, 0.0, 6.165826], [3.080526, 2.8005, 6.165826], [0.0, 0.0, 0.0], [2.8005, 2.8005, 0.0], [0.0, 0.0, 4.110551], [2.8005, 2.8005, 4.110551], [2.8005, 0.0, 2.055275], [0.0, 2.8005, 2.055275], [2.8005, 0.0, 6.165826], [0.0, 2.8005, 6.165826]]}, "structure_after_relaxing_A": {"symbols": ["O", "O", "O", "O", "O", "O", "O", "O", "O", "O", "O", "O", "Sc", "Sc", "Sc", "Sc", "La", "La", "La", "La"], "cell": [[5.601, 0.0, 0.0], [0.0, 5.601, 0.0], [0.0, 0.0, 8.263131]], "positions": [[1.138598, 1.664897, 7.837797], [3.939098, 1.135603, 0.425334], [1.661902, 4.465397, 7.837797], [4.462402, 3.936103, 0.425334], [0.519027, 0.13991, 2.065783], [2.281473, 2.94041, 2.065783], [1.138598, 1.664897, 4.5569], [3.939098, 1.135603, 3.706231], [1.661902, 4.465397, 4.5569], [4.462402, 3.936103, 3.706231], [5.081973, -0.13991, 6.197349], [3.319527, 2.66059, 6.197349], [0.0, -0.0, 0.0], [2.8005, 2.8005, 0.0], [0.0, -0.0, 4.131566], [2.8005, 2.8005, 4.131566], [2.861946, -0.211623, 2.065783], [-0.061446, 2.588877, 2.065783], [2.739054, 0.211623, 6.197349], [0.061446, 3.012123, 6.197349]]}}, {"material": "LaAl₀.₅In₀.₅O₃", "is_an_ordered_model_of_an_alloy": true, "strains_along_the_cell_vectors_in_the_plane_percent": [0.0, 0.0], "principal_strains_in_the_plane_percent": [0.0, 0.0], "strain_along_the_growth_percent": 0.37, "mean_bonds_A": {"In–O": 2.149, "Al–O": 1.924}, "mean_B_O_B_angles_degrees": {"in the plane": 153.9, "across the plane": 152.8}, "electronic_permittivity_r2scan": 4.39, "share_of_exact_exchange": 0.228, "orbitals_of_the_edges_r2scan": {"valence": {"O 2p": 0.946, "In 4d": 0.013, "La 5p": 0.026, "La 5d": 0.009}, "conduction": {"O 2s": 0.239, "O 2p": 0.135, "In 5s": 0.248, "Al 3s": 0.065, "La 5s": 0.021, "La 6s": 0.175, "La 5d": 0.028, "La 4f": 0.09}}, "gap_eV": {"r²SCAN": 4.781, "HSE06": 5.745, "dielectric-dependent hybrid": 6.272, "that hybrid with spin–orbit coupling": 6.271}, "structure_before_relaxing_A": {"symbols": ["O", "O", "O", "O", "O", "O", "O", "O", "O", "O", "O", "O", "In", "Al", "Al", "In", "La", "La", "La", "La"], "cell": [[5.601, 0.0, 0.0], [0.0, 5.601, 0.0], [0.0, 0.0, 7.921]], "positions": [[1.260225, 1.540275, -0.198025], [4.060725, 1.260225, 0.198025], [1.540275, 4.340775, -0.198025], [4.340775, 4.060725, 0.198025], [0.28005, 0.0, 1.98025], [2.52045, 2.8005, 1.98025], [1.260225, 1.540275, 4.158525], [4.060725, 1.260225, 3.762475], [1.540275, 4.340775, 4.158525], [4.340775, 4.060725, 3.762475], [-0.28005, 0.0, 5.94075], [3.08055, 2.8005, 5.94075], [0.0, 0.0, 0.0], [2.8005, 2.8005, 0.0], [0.0, 0.0, 3.9605], [2.8005, 2.8005, 3.9605], [2.8005, 0.0, 1.98025], [0.0, 2.8005, 1.98025], [2.8005, 0.0, 5.94075], [0.0, 2.8005, 5.94075]]}, "structure_after_relaxing_A": {"symbols": ["O", "O", "O", "O", "O", "O", "O", "O", "O", "O", "O", "O", "In", "Al", "Al", "In", "La", "La", "La", "La"], "cell": [[5.601, 0.0, 0.0], [0.0, 5.601, 0.0], [-0.065713, 0.0, 7.950603]], "positions": [[1.227657, 1.67411, 7.600325], [3.909379, 1.271469, 0.366308], [1.625908, 4.329531, 7.584295], [4.30763, 3.92689, 0.350278], [0.449857, 0.10862, 2.105844], [2.317786, 2.90912, 1.869458], [1.076022, 1.529031, 4.34161], [4.061014, 1.12639, 3.625023], [1.474273, 4.47461, 4.32558], [4.459265, 4.071969, 3.608993], [5.08543, -0.10862, 5.844759], [3.217501, 2.69188, 6.081145], [0.0, 0.0, 0.0], [2.8005, 2.8005, -0.0], [-0.032856, 0.0, 3.975301], [2.767644, 2.8005, 3.975301], [2.83137, -0.180386, 1.980242], [-0.063726, 2.620114, 1.995059], [2.703917, 0.180386, 5.970361], [-0.001986, 2.980886, 5.955544]]}}], "superlattice": {"thicknesses_A": {"LaAl₀.₅In₀.₅O₃": 21.9, "LaScO₃": 26.9}, "atoms_held": [1, 3, 6, 8, 11, 14, 17, 20, 23, 26, 29, 31, 34, 36, 39, 42, 45, 48, 51, 53, 56, 59, 63, 66, 70, 73, 76, 79, 82, 85, 89, 92, 95, 98, 102, 105, 108, 111, 115, 118], "structure_before_relaxing_A": {"symbols": ["O", "O", "O", "O", "O", "O", "O", "O", "O", "O", "O", "O", "O", "O", "O", "O", "O", "O", "O", "O", "O", "O", "O", "O", "O", "O", "O", "O", "O", "O", "O", "O", "O", "In", "In", "In", "Al", "Al", "Al", "Al", "Al", "In", "In", "In", "La", "La", "La", "La", "La", "La", "La", "La", "La", "La", "La", "O", "O", "O", "O", "O", "O", "O", "O", "O", "O", "O", "O", "O", "O", "O", "O", "O", "O", "O", "O", "O", "O", "O", "O", "O", "O", "O", "O", "O", "O", "O", "O", "O", "O", "O", "O", "O", "O", "O", "Sc", "Sc", "Sc", "Sc", "Sc", "Sc", "Sc", "Sc", "Sc", "Sc", "Sc", "Sc", "Sc", "La", "La", "La", "La", "La", "La", "La", "La", "La", "La", "La", "La", "La"], "cell": [[5.601, 0.0, 0.0], [0.0, 5.601, 0.0], [-0.180711, 0.0, 48.719334]], "positions": [[1.112659, 1.67411, 48.369056], [1.227657, 1.67411, 7.600325], [1.161944, 1.67411, 15.550928], [3.843666, 1.271469, 8.316911], [3.777953, 1.271469, 16.267514], [1.51091, 4.329531, 48.353026], [1.625908, 4.329531, 7.584295], [1.560195, 4.329531, 15.534898], [4.241917, 3.92689, 8.300881], [4.176204, 3.92689, 16.251484], [0.449857, 0.10862, 2.105844], [0.384144, 0.10862, 10.056447], [0.318431, 0.10862, 18.00705], [2.317786, 2.90912, 1.869458], [2.252073, 2.90912, 9.820061], [2.18636, 2.90912, 17.770664], [1.076022, 1.529031, 4.34161], [1.010309, 1.529031, 12.292213], [0.944596, 1.529031, 20.242816], [4.061014, 1.12639, 3.625023], [3.995301, 1.12639, 11.575626], [3.929588, 1.12639, 19.526229], [1.474273, 4.47461, 4.32558], [1.40856, 4.47461, 12.276183], [1.342847, 4.47461, 20.226786], [4.459265, 4.071969, 3.608993], [4.393552, 4.071969, 11.559596], [4.327839, 4.071969, 19.510199], [5.08543, 5.49238, 5.844759], [5.019717, 5.49238, 13.795362], [3.217501, 2.69188, 6.081145], [3.151788, 2.69188, 14.031748], [3.086075, 2.69188, 21.982351], [-0.0, -0.0, 0.0], [5.535287, -0.0, 7.950603], [5.469574, -0.0, 15.901206], [2.734787, 2.8005, 7.950603], [2.669074, 2.8005, 15.901206], [5.568144, -0.0, 3.975301], [5.502431, -0.0, 11.925904], [5.436718, -0.0, 19.876507], [2.767644, 2.8005, 3.975301], [2.701931, 2.8005, 11.925904], [2.636218, 2.8005, 19.876507], [2.83137, 5.420614, 1.980242], [2.765657, 5.420614, 9.930845], [2.699944, 5.420614, 17.881448], [5.537274, 2.620114, 1.995059], [5.471561, 2.620114, 9.945662], [5.405848, 2.620114, 17.896265], [2.703917, 0.180386, 5.970361], [2.638204, 0.180386, 13.920964], [-0.001986, 2.980886, 5.955544], [5.533301, 2.980886, 13.906147], [5.467588, 2.980886, 21.85675], [0.957887, 1.664897, 23.504607], [0.957887, 1.664897, 31.767738], [0.957887, 1.664897, 40.030869], [3.758387, 1.135603, 24.355275], [3.758387, 1.135603, 32.618406], [3.758387, 1.135603, 40.881537], [3.939098, 1.135603, 0.425334], [1.481191, 4.465397, 23.504607], [1.481191, 4.465397, 31.767738], [1.481191, 4.465397, 40.030869], [4.281691, 3.936103, 24.355275], [4.281691, 3.936103, 32.618406], [4.281691, 3.936103, 40.881537], [4.462402, 3.936103, 0.425334], [0.338316, 0.13991, 25.995724], [0.338316, 0.13991, 34.258855], [0.338316, 0.13991, 42.521986], [2.100762, 2.94041, 25.995724], [2.100762, 2.94041, 34.258855], [2.100762, 2.94041, 42.521986], [0.957887, 1.664897, 28.486841], [0.957887, 1.664897, 36.749972], [0.957887, 1.664897, 45.013103], [3.758387, 1.135603, 27.636172], [3.758387, 1.135603, 35.899303], [3.758387, 1.135603, 44.162434], [1.481191, 4.465397, 28.486841], [1.481191, 4.465397, 36.749972], [1.481191, 4.465397, 45.013103], [4.281691, 3.936103, 27.636172], [4.281691, 3.936103, 35.899303], [4.281691, 3.936103, 44.162434], [4.901262, 5.46109, 21.864159], [4.901262, 5.46109, 30.12729], [4.901262, 5.46109, 38.390421], [4.901262, 5.46109, 46.653552], [3.138816, 2.66059, 30.12729], [3.138816, 2.66059, 38.390421], [3.138816, 2.66059, 46.653552], [5.420289, -0.0, 23.929941], [5.420289, -0.0, 32.193072], [5.420289, -0.0, 40.456203], [2.619789, 2.8005, 23.929941], [2.619789, 2.8005, 32.193072], [2.619789, 2.8005, 40.456203], [2.8005, 2.8005, -0.0], [5.420289, -0.0, 28.061507], [5.420289, -0.0, 36.324638], [5.420289, -0.0, 44.587769], [2.619789, 2.8005, 28.061507], [2.619789, 2.8005, 36.324638], [2.619789, 2.8005, 44.587769], [2.681235, 5.389377, 25.995724], [2.681235, 5.389377, 34.258855], [2.681235, 5.389377, 42.521986], [5.358843, 2.588877, 25.995724], [5.358843, 2.588877, 34.258855], [5.358843, 2.588877, 42.521986], [2.558343, 0.211623, 21.864159], [2.558343, 0.211623, 30.12729], [2.558343, 0.211623, 38.390421], [2.558343, 0.211623, 46.653552], [5.481735, 3.012123, 30.12729], [-0.119265, 3.012123, 38.390421], [-0.119265, 3.012123, 46.653552]]}, "structure_after_relaxing_A": {"symbols": ["O", "O", "O", "O", "O", "O", "O", "O", "O", "O", "O", "O", "O", "O", "O", "O", "O", "O", "O", "O", "O", "O", "O", "O", "O", "O", "O", "O", "O", "O", "O", "O", "O", "In", "In", "In", "Al", "Al", "Al", "Al", "Al", "In", "In", "In", "La", "La", "La", "La", "La", "La", "La", "La", "La", "La", "La", "O", "O", "O", "O", "O", "O", "O", "O", "O", "O", "O", "O", "O", "O", "O", "O", "O", "O", "O", "O", "O", "O", "O", "O", "O", "O", "O", "O", "O", "O", "O", "O", "O", "O", "O", "O", "O", "O", "O", "Sc", "Sc", "Sc", "Sc", "Sc", "Sc", "Sc", "Sc", "Sc", "Sc", "Sc", "Sc", "Sc", "La", "La", "La", "La", "La", "La", "La", "La", "La", "La", "La", "La", "La"], "cell": [[5.601, 0.0, 0.0], [0.0, 5.601, 0.0], [-0.180711, 0.0, 48.719334]], "positions": [[0.952673, 1.702573, 48.231271], [1.227657, 1.67411, 7.600325], [1.163089, 1.672961, 15.548901], [3.843666, 1.271469, 8.316911], [3.779047, 1.272956, 16.266983], [1.532558, 4.479006, 48.224174], [1.625908, 4.329531, 7.584295], [1.560048, 4.328781, 15.531747], [4.241917, 3.92689, 8.300881], [4.175654, 3.926963, 16.251563], [0.484388, 0.126203, 2.124338], [0.384144, 0.10862, 10.056447], [0.324229, 0.110923, 18.010418], [2.278235, 2.937711, 1.951906], [2.252073, 2.90912, 9.820061], [2.181833, 2.909966, 17.765752], [1.084621, 1.516423, 4.38354], [1.010309, 1.529031, 12.292213], [0.937763, 1.529151, 20.252763], [4.068242, 1.128858, 3.65168], [3.995301, 1.12639, 11.575626], [3.928718, 1.121494, 19.518182], [1.469246, 4.470254, 4.370186], [1.40856, 4.47461, 12.276183], [1.334166, 4.473118, 20.243321], [4.460997, 4.072613, 3.631317], [4.393552, 4.071969, 11.559596], [4.323164, 4.080515, 19.507343], [5.078034, 5.488699, 5.859246], [5.019717, 5.49238, 13.795362], [3.222651, 2.693014, 6.10077], [3.151788, 2.69188, 14.031748], [3.114865, 2.676195, 21.929997], [-0.005206, -0.000193, -0.031109], [5.535287, 0.0, 7.950603], [5.471142, -0.000411, 15.904068], [2.734787, 2.8005, 7.950603], [2.668638, 2.80076, 15.897459], [5.579059, -0.005801, 3.998971], [5.502431, 0.0, 11.925904], [5.427069, 0.004071, 19.896744], [2.765643, 2.800679, 4.021373], [2.701931, 2.8005, 11.925904], [2.633365, 2.798752, 19.856851], [2.837583, 5.40506, 2.03773], [2.765657, 5.420614, 9.930845], [2.700114, 5.42245, 17.877418], [5.533883, 2.584449, 2.038929], [5.471561, 2.620114, 9.945662], [5.401647, 2.618188, 17.898643], [2.706446, 0.179676, 5.991403], [2.638204, 0.180386, 13.920964], [-0.001978, 2.98221, 5.972617], [5.533301, 2.980886, 13.906147], [5.472351, 3.007268, 21.863422], [0.937141, 1.680562, 23.531867], [0.957887, 1.664897, 31.767738], [0.959039, 1.664932, 40.019325], [3.74114, 1.120739, 24.338978], [3.758387, 1.135603, 32.618406], [3.759244, 1.137415, 40.854402], [3.881847, 1.128587, 0.400916], [1.484861, 4.476613, 23.517145], [1.481191, 4.465397, 31.767738], [1.479864, 4.465252, 40.01972], [4.285226, 3.933605, 24.337914], [4.281691, 3.936103, 32.618406], [4.280381, 3.938323, 40.85524], [4.477338, 3.878541, 0.367595], [0.330055, 0.141859, 25.990104], [0.338316, 0.13991, 34.258855], [0.34021, 0.142553, 42.484169], [2.099189, 2.943408, 26.006407], [2.100762, 2.94041, 34.258855], [2.099192, 2.941629, 42.486122], [0.957183, 1.665377, 28.487118], [0.957887, 1.664897, 36.749972], [0.960356, 1.668469, 44.959738], [3.756259, 1.13775, 27.634577], [3.758387, 1.135603, 35.899303], [3.761005, 1.144094, 44.106249], [1.479553, 4.467713, 28.488039], [1.481191, 4.465397, 36.749972], [1.480086, 4.467793, 44.951874], [4.28097, 3.936946, 27.635102], [4.281691, 3.936103, 35.899303], [4.279054, 3.941358, 44.112464], [4.946144, 5.48765, 21.8086], [4.899898, 5.461644, 30.126635], [4.901262, 5.46109, 38.390421], [4.883962, 5.457467, 46.559793], [3.138791, 2.661763, 30.128488], [3.138816, 2.66059, 38.390421], [3.145985, 2.654988, 46.58982], [5.418873, 0.004342, 23.91206], [5.420289, 0.0, 32.193072], [5.419057, 0.001162, 40.436159], [2.605122, 2.799077, 23.955487], [2.619789, 2.8005, 32.193072], [2.620817, 2.800962, 40.437086], [2.806614, 2.80549, -0.075579], [5.417853, 0.001513, 28.059533], [5.420289, 0.0, 36.324638], [5.418628, 0.006339, 44.529576], [2.619772, 2.802915, 28.066772], [2.619789, 2.8005, 36.324638], [2.62062, 2.80522, 44.534508], [2.675176, 5.392942, 25.996127], [2.681235, 5.389377, 34.258855], [2.677314, 5.389237, 42.48405], [5.355538, 2.58915, 25.991043], [5.358843, 2.588877, 34.258855], [5.361655, 2.590448, 42.484864], [2.569476, 0.189013, 21.868787], [2.557048, 0.212674, 30.128006], [2.558343, 0.211623, 38.390421], [2.554647, 0.226273, 46.578149], [5.482094, 3.013654, 30.12739], [-0.119265, 3.012123, 38.390421], [-0.120978, 3.030475, 46.586134]]}}, "run_times": ["r²SCAN relaxation of a strained layer in the DFT code, 4 runs (20 atoms): 50 to 59 s each on 16 vCPUs (AMD EPYC, Intel Xeon).", "r²SCAN bands and permittivity of a strained layer in the DFT code, 2 runs (20 atoms): 58 to 93 s each on 16 vCPUs (AMD EPYC).", "r²SCAN, HSE06, dielectric-dependent hybrid and spin–orbit levels of a strained layer in the DFT code, 2 runs (20 atoms): 161 to 162 s each on 16 vCPUs (AMD EPYC).", "r²SCAN relaxation of the superlattice (120 atoms): 281 s on 16 vCPUs (Intel Xeon)."]}